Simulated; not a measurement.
{"property": "adsorption energy", "adsorbate": "AlMe3", "adsorbate_name": "trimethylaluminium", "adsorbate_formula": "C3H9Al", "surface": "TiN(111), with a full layer of O in the places of the next N", "series": ["Adsorption of the methylaluminium chlorides on TiN(111), with a full layer of O in the places of the next N, changing the number of Cl", "Adsorption of compounds of Al on TiN(111), with a full layer of O in the places of the next N, changing the ligands", "Adsorption of the compounds MMe3 on TiN(111), with a full layer of O in the places of the next N, changing the central atom M", "Adsorption of AlMe3 on TiN(111), changing how the surface is ended"], "definition": "The energy of the slab with one adsorbate, less those of the relaxed clean slab and the free adsorbate, so that a negative one means binding. It has no zero-point, thermal or spin–orbit term.", "method": "Plane-wave PAW DFT, with a dipole correction and Gaussian smearing of 0.2 eV, extrapolated to none. r²SCAN+rVV10 relaxed the slabs at a cutoff of 570 eV with a shifted 2×2 mesh, and their energies are single points with a shifted 3×3 mesh. rev-vdW-DF2 and vdW-DF2 each relaxed the lowest structure and its references again, with no search of its own (so a looser form may be lower in it) and with the slab scaled to its own lattice, at 510 eV (570 for vdW-DF2). The free adsorbate is in a box, at Γ with 0.01 eV of smearing, relaxed from a conformer that the learned potential OrbMol chose. The DFT code's cutoffs are the middle of a smooth edge, and its single points have its search for lower electronic states. The slab's runs have no spin.", "slab": "The slab was cut from the bulk crystal, with 7 atomic layers, of which 4 are Ti. The lowest 3 are held at the bulk's places. A held layer of O covers its back. Its cell has 48 Ti, 36 N and 24 O, and one adsorbate on one side, which is 1.08 per nm².", "search": "The learned potential PET-MAD with D3 and another learned potential proposed poses from 240 starts and 48 further moves. DFT took a few steps in 13 trials, and went on to relax 4. The search was for the whole molecule, and didn't look for its reactions, whose products may lie much lower. Starts were put in contact, so a barrier may lie between the gas and a structure here.", "known_errors": "This sort of face wasn't checked against measurements. On others r²SCAN+rVV10 mostly bound small adsorbates too strongly, with mean errors of 23% for atoms, radicals and CO on bare metals, 31% for other molecules there and 41% on bare conducting compounds. Against the RPA on its own structures, on Cu, Ru, Mo and TiN, r²SCAN+rVV10 bound molecules more strongly by 0.42 eV on average (44%, in 38 cases), and atoms and radicals by 0.45 eV (12%, in 17). rev-vdW-DF2 did so by 21% and 13%. In 70 random cases, two searches that were at least as thorough as this one differed by over 0.05 eV in five (by up to 1.2 eV, or about 50%), and in a sixth only one of them found a minimum with the molecule whole. So a lower structure is missed in a few per cent or more. In 25 cases, 1.3 to 2 times the area moved the energy by 0.02 eV on average (1%), and 0.19 at most. On ten metallic faces two more held layers moved CO's and O's energies by 0.06 eV on average (2%), and by 0.13 at most.", "notes": ["The full, ordered layer is an idealised ending.", "The energies count from a single molecule, but its vapour can be largely dimers or larger clusters, from which it would bind less strongly."], "adsorption_energy_eV": {"r²SCAN+rVV10": -1.1, "rev-vdW-DF2": -0.91, "vdW-DF2": null}, "why_null": {"vdW-DF2": "It didn't keep this form in that functional. It is split into C2H6Al (bonded to the surface's O) and CH3 (bonded to the surface's Ti). Within the adsorbate 1 Al–C bond opened. Within the slab 3 Ti–N bonds opened."}, "agreement": "The 2 functionals agree on the sign. They span 0.19 eV, or 17% of r²SCAN+rVV10's value.", "the_same_from_half_of_Al2Me6_eV": {"r²SCAN+rVV10": -0.54, "rev-vdW-DF2": -0.46, "vdW-DF2": null}, "lower_product_from_another_start": {"about": "So in r²SCAN+rVV10 the whole adsorbate is at best metastable. The barrier to this wasn't calculated and may be high, and other products may lie lower.", "binding": "It is split into C2H6Al (bonded to the surface's O) and CH3 (bonded to the surface's Ti). Within the adsorbate 1 Al–C bond opened. Within the slab 3 Ti–N bonds opened.", "energy_from_the_same_zero_eV": {"r²SCAN+rVV10": -1.63, "rev-vdW-DF2": -1.4, "vdW-DF2": -1.91}}, "in_r²SCAN+rVV10": {"geometry": {"about": "A bond here is a distance within 0.4 Å of the sum of two covalent radii, or 0.3 Å with H.", "binding": "1 of its C is bonded to 1 Ti of the surface; its Al is bonded to 1 O of the surface. Within the slab 3 Ti–N bonds opened.", "bonds_to_the_surface": {"adsorbate C (which had bonds to 1 Al and 3 H) to surface Ti (which had 3 N and 3 O among its neighbours)": {"ang": [2.14], "bond_index_ICOBI": [0.65]}, "adsorbate Al (which had bonds to 3 C) to surface O (which had bonds to 3 Ti)": {"ang": [1.89], "bond_index_ICOBI": [0.48]}}, "height_of_its_lowest_Al_over_the_outermost_O_ang": 2.09, "its_most_changed_bonds_free_and_adsorbed_ang": {"Al–C": [[1.953, 2.286], [1.953, 1.94], [1.953, 1.943]], "C–H": [[1.095, 1.107], [1.095, 1.092], [1.095, 1.092], [1.095, 1.096]]}, "angles_free_and_adsorbed_deg": {"at its bonded Al": [[120.0, 120.0, 120.0], [100.1, 103.8, 125.0]]}, "largest_move_in_the_slab_but_for_H_ang": {"Ti": 1.46}, "shortest_distance_to_its_periodic_images_ang": 5.58}, "parts_of_the_energy_eV": {"straining_the_slab": 1.67, "straining_the_adsorbate": 1.59, "between_its_periodic_images_without_the_slab": -0.01, "joining_the_two_in_those_shapes": -4.35}, "rVV10's_term_within_the_whole_eV": -0.34, "bader_charges_e": {"net_on_the_adsorbate's_atoms": 0.34, "at_its_closest_bonds_before_and_after": {"adsorbate C (which had bonds to 1 Al and 3 H)": [-0.75, -0.69], "surface Ti (which had 3 N and 3 O among its neighbours)": [2.09, 2.13], "adsorbate Al (which had bonds to 3 C)": [2.35, 2.4], "surface O (which had bonds to 3 Ti)": [-1.19, -1.45]}}, "dipole_of_the_free_adsorbate_debye": 0.0, "work_function_clean_and_covered_eV": [5.64, 4.49], "d_band_centre_of_the_clean_site_from_the_fermi_level_eV": {"Ti": 0.69}, "other_relaxed_structures": [{"binding": "No atom of it is within bonding distance of the surface, and it has no ordinary hydrogen bond.", "energy_from_the_same_zero_eV": -0.51}], "structure": {"about": "In Å, from the slab's nearest atom, with z along the outward normal.", "cell_ang": [[10.347, 0.0, 0.0], [-5.174, 8.961, 0.0], [0.0, 0.0, 30.0]], "adsorbate": ["Al -0.15 -0.43 1.83", "C 0.71 1.62 2.35", "H 1.56 2.33 2.27", "H 1.02 1.00 3.19", "H -0.17 2.21 2.63", "C -1.95 -0.23 2.55", "H -2.53 0.54 2.04", "H -1.90 0.03 3.61", "H -2.50 -1.16 2.46", "C 1.18 -1.67 2.50", "H 1.01 -2.69 2.14", "H 2.20 -1.41 2.22", "H 1.13 -1.70 3.59"], "nearest_atoms_of_the_slab": ["O 0.00 0.00 0.00", "Ti 0.92 1.64 0.22", "O 2.64 -1.38 -0.31", "O -2.54 1.61 -0.30", "O 0.03 -2.87 -0.31", "O 2.68 1.63 -0.16", "O -2.54 -1.39 -0.32", "O 0.04 3.16 -0.17", "O 2.63 -4.34 -0.31", "Ti 0.96 -1.38 -1.36", "Ti -1.70 0.15 -1.35", "O -5.11 0.12 -0.31", "O 2.64 4.61 -0.30", "Ti 0.93 -4.35 -1.22", "Ti -4.26 1.64 -1.16", "N 1.79 0.10 -2.50", "N -0.84 1.61 -2.49", "N 1.80 3.15 -2.52"]}}, "as_the_other_functionals_relaxed_it": {"rev-vdW-DF2": {"lattice_longer_by_percent": 0.1, "bond_from_its_C_to_Ti_ang": 2.15}}, "orbital_levels_from_the_vacuum_eV": {"about": "An empty level within 1.2 eV of the vacuum is left out.", "r²SCAN+rVV10": {"free_adsorbate": {"highest_filled": -6.51}}}, "runs_below": "They are those on the slab with its adsorbate, and any that ran out of memory. The references' had like inputs, and are left out with their warnings. The first steps were stopped after six on purpose, which the DFT code can call a failure.", "run_times": ["relaxations with a learned potential, and not DFT (121 atoms): 33 s on one shared H100.", "search for poses with the learned potential PET-MAD-S 1.6.0 and D3 (121 atoms): 991 s on 16 vCPUs (AMD EPYC).", "r²SCAN+rVV10 first steps from several poses in the DFT code, 4 runs (121 atoms): 507 to 1,123 s each on 8 vCPUs (AMD EPYC).", "r²SCAN+rVV10 relaxation, 4 runs (121 atoms): 93 to 837 s each on 8 vCPUs (AMD EPYC).", "run in the DFT code that needed more memory, 3 runs: 50 to 601 s each on 8 vCPUs (AMD EPYC).", "r²SCAN+rVV10 single point (121 atoms): 431 s on 16 vCPUs (AMD EPYC).", "r²SCAN+rVV10 single point, 2 runs (121 atoms): 392 to 489 s each on 8 vCPUs (AMD EPYC).", "rev-vdW-DF2 relaxation, 2 runs (121 atoms): 338 to 547 s each on 8 vCPUs (AMD EPYC).", "rev-vdW-DF2 single point, 2 runs (121 atoms): 115 to 119 s each on 8 vCPUs (AMD EPYC).", "vdW-DF2 relaxation, 2 runs (121 atoms): 400 to 492 s each on 8 vCPUs (AMD EPYC).", "vdW-DF2 single point, 2 runs (121 atoms): 132 to 222 s each on 8 vCPUs (AMD EPYC)."]}